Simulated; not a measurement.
{"molecule": "BH2(NEtMe)", "what": "The cross section and rate for the ionisation of (ethylmethylamino)borane by electrons, with its polarisability, in the gas", "formula": "C3H10BN", "ligands": {"NEtMe": "ethylmethylamido"}, "about": "Each species is calculated as one molecule in vacuum, in its lowest form found. Molecules are chosen to fill series, and some have never been made.", "series": ["The ions of MH2(NEtMe), in the gas", "The ions of B(NEtMe)X2, in the gas", "The ions of BH2X, in the gas"], "method": {"structure": "The lowest form found of the neutral, a singlet, from starts that the learned potential OrbMol-v2 proposed. It was relaxed in ωB97X-D3(BJ), in PySCF.", "cross_section": "The binary-encounter-Bethe (BEB) model of Kim and Rudd (Phys. Rev. A 50, 3954), a formula with no fitted constant, on the binding and kinetic energies of Hartree–Fock orbitals from PySCF 2.15.1. Those are in def2-TZVP. The level with the largest share (100%) of the orbital that ωB97X-D3(BJ)'s ion lacks is moved to ωB97M-V's vertical ionisation energy, as is any that lies above that, and the others keep Hartree–Fock's energies, which are often too deep. The rates depend strongly on those levels, so they're rougher than the peak. It's the total over all the ions that a collision gives, but leaves out excitation followed by autoionisation. Orbitals of like energies are listed together.", "on_G₀W₀'s_levels": "The same sum, on ωB97X-D3(BJ)'s orbitals in that basis, with their binding energies from PySCF's G₀W₀ (density-fitted, by analytic continuation), and with no level moved. Each estimates a band of the photoelectron spectrum, without spin–orbit coupling, though beyond about 20 eV a real band often breaks up into satellites. Levels that DFT puts deeper than 40 eV only keep DFT's energies, and are marked so. A level's make-up is Löwdin's, in the free atoms' orbitals.", "dipole_and_polarisability": "ωB97M-V without its VV10 term, in PySCF, with all electrons in x2c-TZVPPall and diffuse functions. The polarisability is the electronic part alone, from the dipole in small static fields."}, "checks_against_measurements": ["On 13 measured peak cross sections of main-group molecules (etchants, CO2 and halides of Si, Ga, Ge and Sn), BEB on Hartree–Fock's levels is off by a mean of 1.54 Å² (20.6%), and it misses the limits that were set beforehand (20% in values, 50% in their differences, and 85% of those with the right sign). Its mean signed error is -9.8%, and its largest is 3.71 Å². Its differences between related molecules are 38% off, and 10 of the 11 that are clearly not zero have the right sign. On those 13, BEB on G₀W₀'s levels is off by 22.7%, and misses the limits too. On 7 more (alcohols, oxides of nitrogen and C2H2), which are too few to judge, the two are off by 12.5% and 20.6%, or 16.1% and 19.5% with a rough value for SiMe4.", "The rates, and the cross sections away from the peak, aren't checked.", "On 240 measured photoelectron bands up to 20 eV, of 50 small closed-shell molecules with no metal (matched in order), G₀W₀ is off by a mean of 0.24 eV (1.6%) and at most 1.0 eV, which passes the limit of 3% that was set beforehand. On 58 measured first bands of closed shells, many with heavy atoms, G₀W₀ is off by a mean of 0.15 eV (1.3%) and at most 0.5 eV, which passes the limit of 3% that was set beforehand. Radicals' aren't checked.", "On 16 measured polarisabilities (of hydrides, halides, three metallocenes and OsO4), ωB97M-V is off by a mean of 0.31 Å³ (3.6%), which passes the limit of 6% that was set beforehand, as do its trends. It had no case like this one, so this counts as unchecked."], "vertical_ionisation_energy_eV": {"ωB97M-V": 9.48, "PBE0-D3(BJ)": 9.35, "r²SCAN-D4": 9.27, "B2GP-PLYP-D3(BJ)": 9.49, "CCSD(T)": 9.61}, "Hartree–Fock_orbitals_[binding_eV,kinetic_eV,electrons]": [[10.4, 39.2, 2, "moved to the ionisation energy"], [12.3, 23.7, 2], [13.2, 31.3, 2], [13.7, 33.8, 2], [14.2, 31.8, 2], [15.0, 28.4, 4], [16.3, 25.6, 2], [16.5, 29.9, 2], [17.4, 28.7, 2], [19.2, 31.7, 2], [22.6, 37.3, 2], [25.0, 37.7, 2], [27.5, 37.3, 2], [33.1, 47.6, 2], [206.1, 296.6, 2], [306.0, 435.9, 6], [423.3, 601.8, 2]], "BEB_cross_section_Å²": {"10 eV": 0.0666, "12 eV": 0.339, "15 eV": 1.21, "20 eV": 3.88, "30 eV": 8.1, "50 eV": 11.7, "70 eV": 12.5, "100 eV": 12.2, "200 eV": 9.72, "500 eV": 5.69, "1000 eV": 3.45}, "its_peak": {"eV": 76, "Å²": 12.5}, "BEB_rate_coefficient_for_Maxwellian_electrons_m³_per_s": {"kT = 2 eV": {"value": 2.2e-16, "with_the_methods'_highest_and_lowest_ionisation_energies": [2.1e-16, 2.4e-16]}, "kT = 3 eV": {"value": 1.9e-15, "with_the_methods'_highest_and_lowest_ionisation_energies": [1.9e-15, 2e-15]}, "kT = 5 eV": {"value": 1.4e-14, "with_the_methods'_highest_and_lowest_ionisation_energies": [1.4e-14, 1.4e-14]}, "kT = 10 eV": {"value": 7.9e-14, "with_the_methods'_highest_and_lowest_ionisation_energies": [7.9e-14, 8e-14]}}, "on_G₀W₀'s_levels": {"G₀W₀_levels_[binding_eV,kinetic_eV,electrons,make-up]": [[9.8, 39.8, 2, "57% N 2p"], [11.7, 23.8, 2, "49% H 1s, 37% B 2p"], [12.6, 32.1, 2, "45% C 2p, 42% H 1s"], [13.0, 34.6, 2, "38% C 2p, 33% H 1s"], [13.5, 32.2, 2, "60% C 2p, 29% H 1s"], [14.3, 28.9, 4, "48% C 2p, 35% H 1s"], [15.4, 26.7, 2, "46% C 2p, 35% H 1s"], [15.4, 30.8, 2, "50% C 2p, 21% H 1s"], [16.3, 29.8, 2, "50% C 2p, 21% H 1s"], [17.7, 32.2, 2, "34% C 2p, 25% H 1s"], [20.3, 38.3, 2, "28% H 1s, 26% C 2s"], [22.4, 38.8, 2, "37% C 2s, 30% H 1s"], [24.3, 38.3, 2, "53% C 2s, 26% H 1s"], [28.4, 48.2, 2, "44% N 2s, 23% C 2s"], [185.6, 296.1, 2, "99% B 1s", "DFT's"], [280.0, 435.5, 6, "99% C 1s", "DFT's"], [392.4, 601.3, 2, "100% N 1s", "DFT's"]], "BEB_cross_section_Å²": {"10 eV": 0.0235, "12 eV": 0.301, "15 eV": 1.47, "20 eV": 4.55, "30 eV": 9.17, "50 eV": 12.9, "70 eV": 13.7, "100 eV": 13.3, "200 eV": 10.5, "500 eV": 6.11, "1000 eV": 3.69}, "its_peak": {"eV": 74, "Å²": 13.7}, "BEB_rate_coefficient_for_Maxwellian_electrons_m³_per_s": {"kT = 2 eV": 2.3e-16, "kT = 3 eV": 2.2e-15, "kT = 5 eV": 1.6e-14, "kT = 10 eV": 9e-14}, "agreement": "Its first level, at 9.80 eV, is 3% above ωB97M-V's vertical ionisation energy. Its peak is 9% above that on Hartree–Fock's levels, and its rate at kT = 3 eV is 13% above theirs."}, "in_ωB97M-V": {"dipole_moment_D": 2.01, "mean_polarisability_Å³": 9.48}, "atoms_in_ωB97X-D3(BJ)_Å": "B 0.000 0.000 0.000; H -0.550 -0.064 -1.066; H 1.015 0.625 0.149; C 0.702 -1.969 2.818; C 0.064 -0.640 2.417; N -0.550 -0.662 1.089; C -1.779 -1.439 1.005; H 1.477 -2.258 2.092; H 1.172 -1.882 3.810; H -0.037 -2.783 2.872; H -0.704 -0.353 3.158; H 0.826 0.151 2.418; H -1.602 -2.505 1.221; H -2.524 -1.066 1.729; H -2.199 -1.357 -0.006", "run_times": ["ωB97X-D3(BJ) relaxations of a neutral species, with its vibrations, and its single points in four functionals and with spin–orbit coupling, and its ions at that structure, its Hartree–Fock orbitals and its dipole in small fields, in PySCF (15 atoms): 545 s on 4 vCPUs (AMD EPYC).", "ωB97X-D3(BJ) single points of a neutral and its cation, with the neutral's Hartree–Fock orbitals and G0W0 levels, in PySCF (15 atoms): 39 s on 4 vCPUs (AMD EPYC)."]}